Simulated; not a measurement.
{"formula": "BaNiGa3", "space_group": "I4mm", "property": "Bader charges", "method": {"name": "r²SCAN, with Bader's analysis of the density", "program": "our DFT code", "known_error": "In our tests on over 100 crystals, our DFT code's and VASP's mean charges of an element differed by 0.01 e in the median, and by about 0.3 e at most, in perchlorates, where our DFT code's match a calculation with all the electrons."}, "notes": ["Sites are numbered by element in the order of the structure's list, and are given only where an element's atoms differ by 0.05 e or more.", "A Bader charge is not an oxidation state: in a salt it's usually smaller, and in an alloy it also counts how the atoms share the space.", "Our own script averages the atoms' charges, and gives any maximum of the density on a bond between two like atoms of a non-metal or metalloid to those atoms.", "Electrons between the atoms, as in an electride, count as an atom's unless the density has a maximum there."], "values": {"mean_charges_e": {"Ba": 1.19, "Ni": -0.56, "Ga": -0.21}, "charges_of_unlike_sites_e": {"Ga1": -0.4, "Ga2": -0.11}, "mean_basin_volumes_Å3": {"Ba": 24.7, "Ni": 17.9, "Ga": 20.3}}, "structure": {"cell": {"a": 4.425, "c": 10.57}, "sites": [["Ba", "2a", 0, 0, 0], ["Ni", "2a", 0, 0, 0.3641], ["Ga", "2a", 0, 0, 0.6036], ["Ga", "4b", 0, 0.5, 0.2576]], "relaxed_in": "r²SCAN", "starting_structure": "a calculated one from the Alexandria database"}, "ground_state": {"method": "r²SCAN", "program": "our DFT code", "energy_above_hull_meV_per_atom": 119, "magnetic_order": "none"}, "run_times": {"this_property": ["Our DFT code, r²SCAN single point with Bader charges (5 atoms, 864 k-points): 45 s on 4 vCPUs (Intel Xeon)."]}}